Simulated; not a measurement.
{"formula": "PoBr", "space_group": "C2/m", "property": "effective masses", "method": {"name": "r²SCAN+rVV10 without spin–orbit coupling or phonons, as the bare bands' conductivity masses, averaged over each edge's carriers at 300 K", "program": "The DFT code and BoltzTraP2 26.3.1"}, "notes": ["A carrier's mass is the harmonic mean over directions.", "The distance to the next band is the least at one k-point, among the states within 0.1 eV of the edge.", "Spin–orbit coupling on its heavy atoms can change the masses markedly.", "Coordinates of k are in the reciprocal axes of the conventional cell.", "The remaining notes are on the crystal's structure and ground state.", "Nearly all the compounds of Po from which the hull is built are copies of like elements' compounds, so a missing competing phase is likelier than usual.", "The ground state's two gaps alone don't show whether spin–orbit coupling has inverted the bands.", "Without spin–orbit coupling, the gap in r²SCAN+rVV10 of a compound of Pb, Bi or Po can be far wider than the real one, as it is in PbTe and Bi₂Te₃.", "With spin–orbit coupling a gap in r²SCAN+rVV10 is usually too narrow, unless the bands are inverted, so it needn't be nearer the real one than the gap without."], "caution": "Some of these results are doubtful; see the notes after them.", "structure": {"cell": {"a": 14.548, "b": 4.265, "c": 11.089, "beta": 126.48}, "sites": [["Po", "4i", 0.0745, 0, 0.344], ["Po", "4i", 0.298, 0, 0.7002], ["Br", "4i", 0.1083, 0, 0.9459], ["Br", "4i", 0.3586, 0, 0.3171]], "relaxed_in": "r²SCAN+rVV10", "starting_structure": "a guess, made by putting other elements into another crystal's structure, with its cell estimated from like compounds, by learned potentials and a fit to DFT's volumes"}, "values": {"electron_mass_mₑ": 0.25, "electron_masses_by_direction_mₑ": {"along b": 0.12, "along a": 0.29, "normal to the ab plane": 5.6}, "electron_density_of_states_mass_mₑ": 0.61, "effective_density_of_conduction_states_at_300_K_per_cm3": 1.2e+19, "conduction_bottom_at": "zone-boundary point k = (1, 0, 0)", "distance_to_the_next_conduction_band_eV": 0.51, "hole_mass_mₑ": 1.1, "hole_masses_by_direction_mₑ": {"at 13° from the normal to the ab plane": 0.5, "at 13° from a": 2.7, "along b": 2.8}, "hole_density_of_states_mass_mₑ": 1.8, "effective_density_of_valence_states_at_300_K_per_cm3": 5.8e+19, "valence_top_at": "zone-boundary point k = (0, 0, 0.5)", "distance_to_the_next_valence_band_eV": 0.58}, "ground_state": {"method": "r²SCAN+rVV10", "program": "dft", "energy_above_hull_meV_per_atom": 18, "magnetic_order": "none"}, "notes_on_the_results": {"notes": ["Spin–orbit coupling may invert these bands, which would make these masses false."], "on_the_method": {"known_error": "Spin–orbit coupling takes much of this crystal's gap, so these masses can be far off, which our tests don't cover."}}, "run_times": {"this_property": ["r²SCAN+rVV10 single point with band energies, 6 runs (8 atoms, 108 k-points): from 9 s (bands at 100 k-points) to 29 s (bands at 261 k-points) on 16 vCPUs, summing to 97 s.", "r²SCAN+rVV10 single point with band energies (8 atoms, 108 k-points, bands at 1 k-point): 44 s on 4 vCPUs (Intel Xeon).", "BoltzTraP2, band interpolation and Boltzmann transport (8 atoms, 2 bands, 666 irreducible k-points): 25 s on 4 vCPUs (Intel Xeon).", "Together these used 30 vCPU-minutes."]}}